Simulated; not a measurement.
{"formula": "Sr2Zn6Sn3", "space_group": "P-62m", "property": "Mössbauer parameters", "of": {"nucleus": "119Sn"}, "method": {"name": "r²SCAN", "program": "dft", "known_error": "In our tests its isomer shifts missed 27 measured ones by 0.12 mm/s on average, and its splittings were typically a quarter off, and too large for tin(II)."}, "notes": ["The parameters are for atoms at rest. Velocities are for the γ ray of 23.87 keV. The splitting has the sign of eQVzz, for the excited level's tabulated quadrupole moment Q of −132 mb (Stone, IAEA, INDC(NDS)-0833, 2021).", "The isomer shift is against CaSnO₃ or SnO₂, from the density at the nucleus by a straight line that is fitted to the measured shifts of 27 sites. How well it ranks similar crystals hasn't been tested.", "Spin–orbit coupling is left out, which can move the gradients at and beside Sn. In our tests it moved some heavy elements' by next to nothing, and Bi's in Bi₂Se₃ by over half."], "values": {"sites": {"Sn": {"isomer_shift_mm_per_s": 1.8, "quadrupole_splitting_mm_per_s": 0.45, "Vzz_1e21_V_per_m2": -5.36, "asymmetry": 0.25, "Vzz_axis": "along c"}}}, "structure": {"cell": {"a": 8.069, "c": 4.485}, "sites": [["Sr", "2c", "1/3", "2/3", 0], ["Zn", "3f", 0.1779, 0, 0], ["Zn", "3g", 0.7016, 0, 0.5], ["Sn", "3g", 0.3614, 0, 0.5]], "relaxed_in": "r²SCAN", "starting_structure": "a calculated one from the Alexandria database"}, "ground_state": {"method": "r²SCAN", "program": "dft", "energy_above_hull_meV_per_atom": 59, "magnetic_order": "none"}, "notes_on_the_results": {"notes": ["By Löwdin's projections, Sn's valence shell holds 1.50 s and 3.78 p electrons, of which the p orbital along the axis of Vzz holds 1.30 electrons, and the two across it 1.24 each on average. These counts move charge from anions to cations, so they compare only between sites with like neighbours, and to about 0.03 electron. In our tests an imbalance of under 0.2 electron followed the gradient poorly. In a few test crystals an s electron was worth about +3.6 mm/s of shift, and a p electron −0.4."]}, "run_times": {"this_property": ["r²SCAN single point with electric field gradients (11 atoms, 896 k-points): 20 s on 16 vCPUs (Intel Xeon).", "r²SCAN single point with electric field gradients (11 atoms, 396 k-points): 52 s on 4 vCPUs (Intel Xeon).", "r²SCAN single point (11 atoms, 396 k-points): 69 s on 4 vCPUs (Intel Xeon).", "Together these used 13 vCPU-minutes."]}}